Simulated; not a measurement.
{"formula": "C8H7BF4O2Si", "space_group": "P-1", "property": "relaxed structure and formation energy", "method": {"name": "r²SCAN+rVV10", "program": "dft", "known_error": "On molecular and organic crystals with hydrogen in our tests, none with a Hubbard U, it put 14 formation energies 0.1 eV per atom below their measured enthalpies, and made volumes 5% too small, on average. Its competing phases and elements may have used any of our builds. Put on one zero, their energies agreed within 0.13 meV per atom in nine of ten, but about one magnetic run in fifty ended in another state."}, "notes": ["The hull is built from a list of measured and predicted phases of these elements, in the same method. Most of those were relaxed by a learned potential and then loosely by DFT, which in a few left the potential's cell as it was.", "The formation energy leaves out zero-point energy, which matters with so much hydrogen.", "The cohesive energy is relative to free atoms, and not to free molecules.", "An organic compound can lie far above the hull and still keep, since its bonds change only over high barriers.", "The groups are judged by their atoms' distances, and leave out bonds to metals.", "A label such as H1 counts that element's sites, in the structure's order.", "Our list of phases has no other structure of this formula, so none was compared.", "In a crystal of molecules, the gap in r²SCAN+rVV10 was typically 35 to 45% narrower than by G₀W₀ in our tests."], "structure": {"cell": {"a": 6.896, "b": 8.09, "c": 9.131, "alpha": 84.35, "beta": 88.15, "gamma": 83.45}, "sites": [["H", "2i", -0.0176, 0.2218, 0.0972], ["H", "2i", 0.0356, 0.0263, 0.202], ["H", "2i", 0.1468, 0.0629, 0.0272], ["H", "2i", 0.3592, 0.9119, 0.7197], ["H", "2i", 0.4285, 0.9951, 0.8801], ["H", "2i", 0.4877, 0.9243, 0.2931], ["H", "2i", 0.4978, 0.6467, 0.0494], ["Si", "2i", 0.3051, 0.1958, 0.2134], ["B", "2i", 0.3706, 0.5064, 0.1997], ["C", "2i", 0.0976, 0.1211, 0.1267], ["C", "2i", 0.1697, 0.3399, 0.6407], ["C", "2i", 0.1853, 0.2399, 0.5247], ["C", "2i", 0.2151, 0.5033, 0.6164], ["C", "2i", 0.2477, 0.2995, 0.3869], ["C", "2i", 0.2737, 0.5658, 0.477], ["C", "2i", 0.2927, 0.4664, 0.3614], ["C", "2i", 0.4783, 0.9611, 0.7711], ["O", "2i", 0.3724, 0.3707, 0.1175], ["O", "2i", 0.4359, 0.6514, 0.1474], ["F", "2i", 0.1096, 0.2827, 0.774], ["F", "2i", 0.1373, 0.0835, 0.5511], ["F", "2i", 0.2018, 0.5992, 0.7279], ["F", "2i", 0.3126, 0.7253, 0.4601]], "relaxed_in": "r²SCAN+rVV10", "before_relaxation": {"source": "a measured one from the Crystallography Open Database", "space_group": "P-1", "cell": {"a": 7.059, "b": 8.246, "c": 9.243, "alpha": 85.36, "beta": 86.53, "gamma": 85.64}, "sites": [["H", "2i", 0.0055, 0.2019, 0.1284], ["H", "2i", 0.0669, 0.0202, 0.1914], ["H", "2i", 0.1501, 0.0873, 0.0348], ["H", "2i", 0.3797, 0.9118, 0.7213], ["H", "2i", 0.4375, 0.989, 0.8644], ["H", "2i", 0.4794, 0.9439, 0.2922], ["H", "2i", 0.4855, 0.6356, 0.0665], ["Si", "2i", 0.3122, 0.1926, 0.2183], ["B", "2i", 0.378, 0.4991, 0.204], ["C", "2i", 0.11, 0.1166, 0.1333], ["C", "2i", 0.1644, 0.34, 0.6409], ["C", "2i", 0.1852, 0.2395, 0.5269], ["C", "2i", 0.2086, 0.5006, 0.6167], ["C", "2i", 0.2512, 0.2967, 0.3905], ["C", "2i", 0.2727, 0.5604, 0.4793], ["C", "2i", 0.2961, 0.4612, 0.3652], ["C", "2i", 0.4823, 0.9588, 0.7671], ["O", "2i", 0.3835, 0.3632, 0.124], ["O", "2i", 0.4405, 0.6426, 0.1522], ["F", "2i", 0.1001, 0.2847, 0.7737], ["F", "2i", 0.14, 0.0838, 0.5538], ["F", "2i", 0.1907, 0.5974, 0.7274], ["F", "2i", 0.3121, 0.7182, 0.462]]}}, "values": {"formation_energy_eV_per_atom": -0.749, "energy_above_hull_meV_per_atom": 436, "cohesive_energy_eV_per_atom": 5.03, "band_gap_eV": 3.73, "gap_is_direct": false, "least_direct_gap_eV": 3.76, "density_g_per_cm3": 1.65, "volume_Å3_per_atom": 10.95, "magnetic_order": "none", "covalent_groups_of_non_metals_per_formula_unit": {"C8H7BF4O2Si": 1}, "dimensions_of_bonding": 0, "is_polar": false, "nearest_neighbours_Å": {"H–O": 0.98, "H–C": 1.09, "C–F": 1.33, "B–O": 1.34, "C–C": 1.38, "Si–O": 1.69}, "neighbours": {"H1, H2, H3, H4, H5 and H6": "1 C at 1.09 Å", "H7": "1 O at 0.98 Å, facing 1 O at 1.75 Å (O–H···O 175°)", "Si": "1 O at 1.69 Å and 3 C (2 at 1.85 and 1 at 1.87 Å) [SiOC₃ tetrahedron, angles 94 to 116°]", "B": "2 O at 1.34 and 1.39 Å (123° apart) and 1 C at 1.57 Å", "C1 and C8": "3 H at 1.09 Å and 1 Si at 1.85 Å", "C2, C3, C4 and C6": "1 F at 1.33 to 1.34 Å and 2 C at 1.38 to 1.39 Å", "C5": "2 C at 1.38 and 1.42 Å (120° apart) and 1 Si at 1.87 Å", "C7": "2 C at 1.38 and 1.42 Å (119° apart) and 1 B at 1.57 Å", "O1": "1 B at 1.39 Å and 1 Si at 1.69 Å (B–O–Si 114°)", "O2": "1 H at 0.98 Å and 1 B at 1.34 Å", "F1, F2, F3 and F4": "1 C at 1.33 to 1.34 Å"}, "lowest_mixture_of_other_formulas": [{"formula": "CH4", "space_group": "I-43m", "share_of_atoms": 0.326, "formation_energy_eV_per_atom": -0.258, "structure_is_from": "the Materials Project"}, {"formula": "C", "share_of_atoms": 0.283}, {"formula": "SiOF2", "space_group": "P2_12_12_1", "share_of_atoms": 0.174, "formation_energy_eV_per_atom": -3.292, "structure_is_from": "our own calculations"}, {"formula": "H2BOF3", "space_group": "P2_1/c", "share_of_atoms": 0.152, "formation_energy_eV_per_atom": -2.273, "structure_is_from": "the Materials Project"}, {"formula": "BOF", "space_group": "Pca2_1", "share_of_atoms": 0.065, "formation_energy_eV_per_atom": -2.796, "structure_is_from": "our own calculations"}], "energy_above_that_mixture_meV_per_atom": 436}, "measured": ["Measured at 100 K: a = 7.059 Å, b = 8.246 Å, c = 9.243 Å, α = 85.36°, β = 86.53° and γ = 85.64° (Brzozowska et al., Organometallics, 2015; COD 4085945). The relaxed volume is 5.7% smaller. In the measured cell, the relaxed fractional coordinates put every atom but H within 0.12 Å of its measured place, and every H within 0.37 Å. A measured place of H is often rough, above all where it was found with X-rays, which hardly see H and put it too near the atom that it is bonded to.", "Measured: volume 11.61 Å³/atom (100 K, diffraction)."], "notes_on_the_results": {"notes": ["DFT reaches this structure both by itself and after a learned potential has taken the relaxation's first steps. No distortion of lower symmetry was looked for, except any that an order of spins or orbitals brings, so the crystal may be unstable against one.", "Its volume ends 6% smaller than in the measured structure from which it began. The calculation leaves out thermal and zero-point expansion.", "The strongest bonds, judged by their lengths, form separate H₇SiBC₈O₂F₄ groups, and the shortest contact between those is H–O at 1.75 Å. Between atoms other than H it is F–F at 2.69 Å.", "The formation energy is relative to H₂ molecules, diamond Si, α-rhombohedral B, graphite, O₂ molecules and F₂ molecules.", "No moments survive from a start with parallel spins.", "The band gap is indirect, from the zone-boundary point k = (0.5, 0.5, 0) to the zone-boundary point k = (0.5, 0, 0). The least direct gap lies at the zone-boundary point k = (0.5, 0.5, 0.5). Here k is in the reciprocal axes of the conventional cell."]}, "run_times": {"relaxation_and_ground_state": ["The learned potential PET-MAD, first guess at the structure, which DFT may not use (46 atoms): 39 s on 4 vCPUs (AMD EPYC).", "r²SCAN+rVV10 single point, 2 runs (46 atoms, 24 k-points, spin-polarised): 13 to 14 s each on 16 vCPUs (AMD EPYC).", "r²SCAN+rVV10 relaxation, 4 runs (46 atoms): from 6 s (24 k-points, 2 steps) to 35 s (24 k-points, 13 steps) on 16 vCPUs (AMD EPYC), summing to 69 s.", "r²SCAN+rVV10 single point with band energies, 3 runs (46 atoms, 24 k-points): from 9 s (bands at 15 k-points) to 37 s (bands at 67 k-points) on 16 vCPUs, summing to 66 s.", "Together these used 46 vCPU-minutes."]}}